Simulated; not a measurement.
{"formula": "ScPdGe", "space_group": "P-62m", "property": "shifts of the vibrations at Γ with pressure", "method": {"name": "harmonic modes at Γ, from force constants by perturbation theory in r²SCAN, in cells with 2% less and more volume, with the shape and atoms relaxed", "program": "The DFT code, with our own scripts for the modes and their slopes", "known_error": "In our only test on a metal, Sb, the slope was nearly twice the measured one, while in 14 insulators without moments, half of 62 measured slopes, all under 10 cm⁻¹ per GPa, were met within 0.4."}, "notes": ["A Grüneisen parameter is −d ln ν/d ln V, and a slope is that times the frequency over the bulk modulus, both at zero pressure and 0 K.", "In our tests, two codes' Grüneisen parameters differed by up to 0.15 for lines above 170 cm⁻¹, and mostly by up to 0.4 for those from 90 to 150, and none under 90 was compared. For a line near 90 cm⁻¹ that pressure softens fast, they were −5.9 and −4.4.", "In our tests on 20 non-magnetic metals in r²SCAN, 1.5 times the k-points along each axis changed the highest line's Grüneisen parameter by 3% or less in 18, and by 10 and 14% in the other two.", "The k-points can move a metal's low modes far: in our tests a denser mesh raised one by half in one metal, and made a large imaginary one real in another."], "caution": "Some of these results are doubtful; see the notes after them.", "values": {"highest_mode_slope_cm-1_per_GPa": 3.7, "highest_mode_gruneisen_parameter": 1.86, "least_gruneisen_parameter_of_modes_from_50_cm-1": 1.38, "modes": [{"frequency_cm-1": 80, "symmetry": "E″", "allowed_in": "Raman", "gruneisen_parameter": 4.1, "slope_cm-1_per_GPa": 2.5, "kinetic_energy_and_motion": "Pd 100%"}, {"frequency_cm-1": 91, "symmetry": "A2″", "allowed_in": "infrared", "gruneisen_parameter": 1.9, "slope_cm-1_per_GPa": 1.3, "kinetic_energy_and_motion": "Ge 41%, Pd 34%, Sc 25%"}, {"frequency_cm-1": 108, "symmetry": "E′", "allowed_in": "Raman and infrared", "gruneisen_parameter": 1.9, "slope_cm-1_per_GPa": 1.6, "kinetic_energy_and_motion": "Pd 51%, Ge 38%"}, {"frequency_cm-1": 118, "symmetry": "A2′", "allowed_in": "neither Raman nor infrared", "gruneisen_parameter": 2.3, "slope_cm-1_per_GPa": 2.1, "kinetic_energy_and_motion": "Pd 100%"}, {"frequency_cm-1": 128, "symmetry": "E′", "allowed_in": "Raman and infrared", "gruneisen_parameter": 1.9, "slope_cm-1_per_GPa": 1.9, "kinetic_energy_and_motion": "Ge 50%, Pd 30%, Sc 20%"}, {"frequency_cm-1": 164, "symmetry": "E′", "allowed_in": "Raman and infrared", "gruneisen_parameter": 2.3, "slope_cm-1_per_GPa": 2.8, "kinetic_energy_and_motion": "Pd 45%, Sc 40%, Ge 15%; stretches Pd–Ge"}, {"frequency_cm-1": 169, "symmetry": "A1″", "allowed_in": "neither Raman nor infrared", "gruneisen_parameter": 1.4, "slope_cm-1_per_GPa": 1.8, "kinetic_energy_and_motion": "Ge 100%"}, {"frequency_cm-1": 171, "symmetry": "A1′", "allowed_in": "Raman", "gruneisen_parameter": 1.98, "slope_cm-1_per_GPa": 2.6, "kinetic_energy_and_motion": "Pd 50%, Sc 50%"}, {"frequency_cm-1": 191, "symmetry": "A1′", "allowed_in": "Raman", "gruneisen_parameter": 2.29, "slope_cm-1_per_GPa": 3.3, "kinetic_energy_and_motion": "Sc 50%, Pd 50%"}, {"frequency_cm-1": 193, "symmetry": "E″", "allowed_in": "Raman", "gruneisen_parameter": 2.24, "slope_cm-1_per_GPa": 3.3, "kinetic_energy_and_motion": "Sc 100%"}, {"frequency_cm-1": 208, "symmetry": "A2″", "allowed_in": "infrared", "gruneisen_parameter": 2.61, "slope_cm-1_per_GPa": 4.1, "kinetic_energy_and_motion": "Ge 81%, Pd 19%; stretches Pd–Ge"}, {"frequency_cm-1": 216, "symmetry": "E′", "allowed_in": "Raman and infrared", "gruneisen_parameter": 2.0, "slope_cm-1_per_GPa": 3.3, "kinetic_energy_and_motion": "Ge 71%, Pd 19%; stretches Pd–Ge"}, {"frequency_cm-1": 224, "symmetry": "E′", "allowed_in": "Raman and infrared", "gruneisen_parameter": 1.85, "slope_cm-1_per_GPa": 3.1, "kinetic_energy_and_motion": "Ge 56%, Sc 38%; stretches Pd–Ge"}, {"frequency_cm-1": 245, "symmetry": "A2″", "allowed_in": "infrared", "gruneisen_parameter": 1.83, "slope_cm-1_per_GPa": 3.4, "kinetic_energy_and_motion": "Sc 55%, Ge 45%"}, {"frequency_cm-1": 253, "symmetry": "A2′", "allowed_in": "neither Raman nor infrared", "gruneisen_parameter": 1.38, "slope_cm-1_per_GPa": 2.6, "kinetic_energy_and_motion": "Sc 100%"}, {"frequency_cm-1": 262, "symmetry": "E′", "allowed_in": "Raman and infrared", "gruneisen_parameter": 1.86, "slope_cm-1_per_GPa": 3.7, "kinetic_energy_and_motion": "Sc 61%, Ge 37%"}], "bulk_modulus_GPa": 132, "percent_change_of_axes_for_1_percent_of_volume": {"a": 0.33, "c": 0.35}}, "structure": {"cell": {"a": 6.71, "c": 3.945}, "sites": [["Sc", "3f", 0.4231, 0, 0], ["Pd", "3g", 0.7515, 0, 0.5], ["Ge", "1a", 0, 0, 0], ["Ge", "2d", "1/3", "2/3", 0.5]], "relaxed_in": "r²SCAN", "starting_structure": "a calculated one from the Materials Project"}, "ground_state": {"method": "r²SCAN", "program": "dft", "energy_above_hull_meV_per_atom": 0, "magnetic_order": "none"}, "notes_on_the_results": {"notes": ["If it's really a metal, free electrons largely hide the infrared lines.", "A separate calculation of its harmonic spectrum, by frozen waves, found no imaginary mode at its own wavevectors.", "The remaining notes are on the crystal's structure and ground state.", "Learned potentials relaxed some other structures of this formula and put them higher, and DFT didn't calculate them, so one may still be lower."]}, "run_times": {"this_property": ["r²SCAN relaxation in a fixed cell, 5 runs (9 atoms, 832 k-points): from 10 s (1 step) to 17 s (4 steps) on 16 vCPUs (AMD EPYC), summing to 69 s.", "r²SCAN DFPT Γ-point phonons with their ground state, 3 runs (9 atoms, 832 k-points): 16 to 17 min each on 16 vCPUs (AMD EPYC), summing to 49 min.", "Together these used 13 vCPU-hours."]}}